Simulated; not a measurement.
{"conductor": "Mo (bcc)", "space_group": "Im-3m (229)", "shape": "a free-standing (111) film", "atoms_in_the_bare_cut's_repeat": "Mo8", "cover_on_the_upper_face": "F", "nominal_thickness_nm_at_r²SCAN's_lattice": 0.73, "series": ["The (111) films of Mo (bcc), with F on the upper face", "Covers on the 0.73 nm (111) film of Mo (bcc)"], "about": "The ballistic conductance counts the channels that are open along the current, with the atoms at rest. It's the most that this perfect periodic structure could pass, with ideal contacts, and isn't a resistivity: a real line conducts far less once it's longer than a mean free path, and roughness can scatter its surface's states most.", "method": "Plane-wave PAW DFT in VASP, in r²SCAN, PBEsol and RPBE, at 450 eV, with the datasets F and Mo_pv, about 13 Å of vacuum and no dipole correction. The structure is r²SCAN's, and in PBEsol and RPBE it's scaled evenly to that method's own bulk volume, without being relaxed again. The self-consistent run, which gives the work function, has a Gaussian smearing of 0.06 eV, and k-points that span 60 Å or more. In its fixed potential we took the bands and their slopes at 1429 k-points in r²SCAN, on a mesh that is 3 times as fine near the Fermi level. Our own script then continued each level linearly across its cell of that mesh, found the chemical potential at 300 K, and averaged the number of open channels over the electrons' energies. The bulk's values are calculated likewise, along the same direction. The nominal thickness is that of a layer that holds the conductor's atoms at the bulk's mean volume for an atom. The adsorption energy is over the bare film and half of a molecule of F2, at 0 K and with no zero-point energy, so a negative one binds. 1 fΩ m² is 10⁻¹⁵ Ω m², and one quantum is 77.5 µS.", "structure_found_by": "It's a flat cut through the crystal. It keeps r²SCAN's bulk lattice along its plane, in the shortest repeat. PBEsol relaxed all its atoms, both as cut and from a shaken start with no symmetry. The shaken one ended no lower, to within 5 meV, so r²SCAN then relaxed the other. Longer repeats and other packings weren't searched, so it needn't be the lowest form, and a real film might reconstruct or break up. One F atom in each repeat was then set on the upper face at 6 places in turn, and the whole film was shaken and relaxed in PBEsol. Those ended up to 0.09 eV apart, and r²SCAN relaxed the lowest, in any symmetry that it nearly had and that cost it no energy. It did the same for the next that was over 0.02 eV higher, and this is the lower of the two. Other coverages, other orders and starts beneath the face weren't tried. The cover has one atom in each repeat of the bare film, or 5.8 per nm². It's perfectly ordered, so it changes the bands but scatters nothing. Its atoms lie 4.5 Å apart, in rows that are 3.9 Å apart and run at 60° to [10-1] and 30° to [1-21]. r²SCAN's relaxation has 0.1 eV of smearing, and k-points that span 40 Å or more. With those it also tried a start with parallel moments and one with mixed signs. No moment of 0.1 μB stayed that lowers the cell by 3 meV, so the final runs start with no spin.", "tests": "Our sums gave free electrons' exact conductance within 1% in one, two and three dimensions, but they can miscount at a node or a small gap, usually upwards, unless the mesh there is very fine. Several metals' bulk conductances are within about 1% of those that a second code, our DFT code, gave by another method, and CoSi's and CuAl2's within 3%. A finer mesh moved most tested bulks' by at most about 1%. In seven films, of Cu, Ru, Mo, NiAl, MoP, CoSi and NbAs, a cutoff of 600 eV, 5 Å more vacuum, denser k-points or a finer mesh for the bands moved r²SCAN's conductance by at most 1.1%, its excess energy by 0.4% and its work function by 0.03 eV (0.7%). ", "lab_check": "The conductance hasn't been checked against measurements. The work functions missed our check, on 24 clean faces of ten elements, in films of 1.5 nm or more, against Derry, Kern and Worth's recommended values (as arXiv:1902.07811 quotes them). On average r²SCAN's were 0.28 eV (5.9%) off, PBEsol's 0.20 eV (4.2%) and RPBE's 0.41 eV (8.7%), mostly too low, where our mark was 5%. Their changes between faces were 38 to 43% off, against a mark of 35%, though about 89% had the right sign.", "results": {"r²SCAN": {"ballistic_conductance_along": {"[10-1]": {"in_quanta_of_2e2_over_h_per_nm_of_width": 5.52, "per_area_of_the_cross_section_per_fOhm_m2": 0.587, "the_bulk's_per_fOhm_m2": 1.15, "over_the_bulk's": 0.51, "over_the_bare_film's": 0.739, "quanta_with_the_chemical_potential_shifted_by_eV": {"-0.2": 5.78, "-0.1": 6.33, "+0.1": 4.83, "+0.2": 3.21}, "conductivity_over_the_bulk's_if_all_states_had_one_lifetime": 0.141}, "[1-21]": {"in_quanta_of_2e2_over_h_per_nm_of_width": 5.65, "per_area_of_the_cross_section_per_fOhm_m2": 0.601, "the_bulk's_per_fOhm_m2": 1.19, "over_the_bulk's": 0.504, "over_the_bare_film's": 0.741, "quanta_with_the_chemical_potential_shifted_by_eV": {"-0.2": 5.8, "-0.1": 6.06, "+0.1": 5.36, "+0.2": 3.33}, "conductivity_over_the_bulk's_if_all_states_had_one_lifetime": 0.154}}, "density_of_states_at_the_chemical_potential_per_eV_and_atom_of_the_conductor": 0.865, "the_bulk's_density_of_states": 0.543, "mean_of_the_two_faces'_work_functions_eV": 4.32, "adsorption_energy_eV_per_atom": -4.54}, "PBEsol": {"lengths_scaled_by": 0.992, "ballistic_conductance_along": {"[10-1]": {"in_quanta_of_2e2_over_h_per_nm_of_width": 5.48, "per_area_of_the_cross_section_per_fOhm_m2": 0.588, "the_bulk's_per_fOhm_m2": 1.23, "over_the_bulk's": 0.476, "over_the_bare_film's": 0.753, "quanta_with_the_chemical_potential_shifted_by_eV": {"-0.2": 5.42, "-0.1": 6.35, "+0.1": 4.89, "+0.2": 3.15}, "conductivity_over_the_bulk's_if_all_states_had_one_lifetime": 0.133}, "[1-21]": {"in_quanta_of_2e2_over_h_per_nm_of_width": 5.7, "per_area_of_the_cross_section_per_fOhm_m2": 0.611, "the_bulk's_per_fOhm_m2": 1.28, "over_the_bulk's": 0.478, "over_the_bare_film's": 0.768, "quanta_with_the_chemical_potential_shifted_by_eV": {"-0.2": 5.59, "-0.1": 6.25, "+0.1": 5.4, "+0.2": 3.27}, "conductivity_over_the_bulk's_if_all_states_had_one_lifetime": 0.147}}, "density_of_states_at_the_chemical_potential_per_eV_and_atom_of_the_conductor": 0.861, "the_bulk's_density_of_states": 0.584, "mean_of_the_two_faces'_work_functions_eV": 4.37, "adsorption_energy_eV_per_atom": -4.29}, "RPBE": {"lengths_scaled_by": 1.0062, "ballistic_conductance_along": {"[10-1]": {"in_quanta_of_2e2_over_h_per_nm_of_width": 5.59, "per_area_of_the_cross_section_per_fOhm_m2": 0.591, "the_bulk's_per_fOhm_m2": 1.17, "over_the_bulk's": 0.506, "over_the_bare_film's": 0.772, "quanta_with_the_chemical_potential_shifted_by_eV": {"-0.2": 5.31, "-0.1": 6.36, "+0.1": 4.76, "+0.2": 2.95}, "conductivity_over_the_bulk's_if_all_states_had_one_lifetime": 0.14}, "[1-21]": {"in_quanta_of_2e2_over_h_per_nm_of_width": 5.75, "per_area_of_the_cross_section_per_fOhm_m2": 0.608, "the_bulk's_per_fOhm_m2": 1.21, "over_the_bulk's": 0.502, "over_the_bare_film's": 0.779, "quanta_with_the_chemical_potential_shifted_by_eV": {"-0.2": 5.43, "-0.1": 6.18, "+0.1": 5.25, "+0.2": 3.0}, "conductivity_over_the_bulk's_if_all_states_had_one_lifetime": 0.153}}, "density_of_states_at_the_chemical_potential_per_eV_and_atom_of_the_conductor": 0.945, "the_bulk's_density_of_states": 0.602, "mean_of_the_two_faces'_work_functions_eV": 4.18, "adsorption_energy_eV_per_atom": -4.04}}, "agreement_on_the_conductance_per_area": {"[10-1]": {"range_across_methods_as_percent_of_their_mean": 1, "it_is": "below the bulk's in every method"}, "[1-21]": {"range_across_methods_as_percent_of_their_mean": 2, "it_is": "below the bulk's in every method"}}, "inside_the_film": {"about": "In r²SCAN. The shares of the conductance along [10-1] weigh each state by its projections on the atoms' spheres, which favour d orbitals.", "layers": 8, "spacings_of_the_top_layers_in_the_bulk_and_here_A": [[0.911, 0.737], [0.911, 0.907], [0.91, 0.856]], "the_cover": {"atoms_per_nm2": 5.8, "height_over_the_conductor's_highest_atom_A": 1.27, "bonds_within_1.25_times_its_shortest_A": {"Mo": [2.1, 2.17]}, "percent_of_the_conductance": 0.4}, "percent_of_the_conductance_by_layer_from_the_top": [["Mo", 13.0], ["Mo", 6.2], ["Mo", 13.4], ["Mo", 5.0], ["Mo", 9.9], ["Mo", 17.8], ["Mo", 17.5], ["Mo", 16.7]]}, "structure_in_r²SCAN": {"repeat_A": [[4.4605, 0.0, 0.0], [2.2303, 3.8629, 0.0]], "currents'_directions": {"[10-1]": [1.0, 0.0, 0.0], "[1-21]": [0.0, -1.0, 0.0]}, "atoms_A": [["Mo", 2.064, 1.474, 7.605], ["Mo", -0.163, 0.189, 8.359], ["Mo", 4.293, 2.761, 9.154], ["Mo", 2.08, 1.483, 10.079], ["Mo", -0.16, 0.19, 11.072], ["Mo", 4.301, 2.766, 11.928], ["Mo", 2.067, 1.476, 12.835], ["Mo", -0.089, 0.231, 13.572], ["F", 5.82, 1.068, 14.844]]}, "run_times": ["r²SCAN relaxation of a bulk crystal, in VASP, 2 runs (1 atoms): 13 to 24 s each on 16 vCPUs (AMD EPYC).", "r²SCAN bands of a bulk crystal, in VASP (1 atoms): 185 s on 16 vCPUs (AMD EPYC).", "PBEsol relaxation of a bulk crystal, in VASP, 2 runs (1 atoms): 6 to 12 s each on 16 vCPUs (AMD EPYC).", "PBEsol bands of a bulk crystal, in VASP (1 atoms): 104 s on 16 vCPUs (AMD EPYC).", "RPBE relaxation of a bulk crystal, in VASP, 2 runs (1 atoms): 9 to 10 s each on 16 vCPUs (AMD EPYC).", "RPBE bands of a bulk crystal, in VASP (1 atoms): 79 s on 16 vCPUs (AMD EPYC).", "PBEsol relaxation of a film, in VASP, 10 runs (8 to 9 atoms): 42 to 1,906 s each on 16 vCPUs (AMD EPYC, Intel Xeon).", "r²SCAN relaxation of a film, in VASP, 3 runs (8 to 9 atoms): 349 to 705 s each on 16 vCPUs (AMD EPYC).", "r²SCAN single point of a film, in VASP, 7 runs (8 to 9 atoms): 119 to 1,298 s each on 16 vCPUs (AMD EPYC).", "r²SCAN bands of a film, in VASP, 2 runs (8 to 9 atoms): 8,953 to 8,972 s each on 16 vCPUs (AMD EPYC, Intel Xeon).", "r²SCAN single point of a bulk crystal, in VASP (1 atoms): 40 s on 16 vCPUs (AMD EPYC).", "PBEsol bands of a film, in VASP, 2 runs (8 to 9 atoms): 1,044 to 3,815 s each on 16 vCPUs (AMD EPYC).", "PBEsol single point of a bulk crystal, in VASP (1 atoms): 35 s on 16 vCPUs (AMD EPYC).", "RPBE bands of a film, in VASP, 2 runs (8 to 9 atoms): 890 to 6,381 s each on 16 vCPUs (AMD EPYC).", "RPBE single point of a bulk crystal, in VASP (1 atoms): 20 s on 16 vCPUs (AMD EPYC).", "r²SCAN relaxation of a molecule, in VASP, 2 runs (2 atoms): 22 to 31 s each on 16 vCPUs (AMD EPYC).", "r²SCAN single point of a molecule, in VASP (2 atoms): 42 s on 16 vCPUs (AMD EPYC).", "PBEsol single point of a film, in VASP (8 atoms): 75 s on 16 vCPUs (Intel Xeon).", "PBEsol relaxation of a molecule, in VASP, 2 runs (2 atoms): 6 to 47 s each on 16 vCPUs (AMD EPYC).", "PBEsol single point of a molecule, in VASP (2 atoms): 12 s on 16 vCPUs (AMD EPYC).", "RPBE single point of a film, in VASP (8 atoms): 104 s on 16 vCPUs (Intel Xeon).", "RPBE relaxation of a molecule, in VASP, 2 runs (2 atoms): 8 to 17 s each on 16 vCPUs (AMD EPYC).", "RPBE single point of a molecule, in VASP (2 atoms): 12 s on 16 vCPUs (AMD EPYC)."]}